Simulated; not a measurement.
{"formula": "Ca2RhPd3Sn4", "space_group": "P-4m2", "property": "optical response and colour of a metal", "method": {"name": "r²SCAN", "program": "dft", "known_error": "In our tests on 21 metals, its reflectance near 633 nm missed the measured one by 4 percentage points in the median, but by 19 to 28 in copper, TiN and AuAl₂, and in an earlier test by 38 in VN."}, "notes": ["The spectrum is that of independent particles, without local fields or spin–orbit coupling. The free electrons' damping isn't calculated, but taken as 0.1 eV. The transitions between bands are smeared by 0.1 eV, and their lifetimes, which would smooth peaks and dips, are left out.", "A reflectance is a flat surface's at normal incidence, and the colour is that of its mirror reflection in daylight. They and ε are means over polarisations. The film is free-standing and has that mean ε, and the sunlight is AM1.5G. The sphere is far smaller than the wavelength, and a value for a range is a mean over photon energy.", "The lowest plasmon is taken as the first energy at which ε₁ rises through zero with an ε₂ under 2, or under 5 if that zero is sharp. The strongest peak of energy loss can lie far higher. Over 8 eV ε₁ often grazes zero, so the plasmon can be many eV wide, and another zero could have counted. Its energy hasn't been tested against measurement."], "values": {"unscreened_plasma_energy_of_free_electrons_eV": 4.45, "least_unscreened_plasma_energy_over_polarisations_eV": 2.47, "polarisation_of_plasmon_and_onset": "across c", "lowest_plasmon_eV": 12.49, "interband_onset_eV": null, "reflectance_percent": {"450 nm": 48, "550 nm": 61, "633 nm": 69, "650 nm": 69}, "permittivity_at_633_nm": {"ε1": -11, "ε2": 13}, "interband_ε2": {"0.5 eV": 50, "0.75 eV": 50, "1 eV": 38, "1.25 eV": 32, "1.5 eV": 23, "2 eV": 11, "3 eV": 5.6, "5 eV": 6.6}, "plasmonic_quality_−ε1/ε2_at_633_nm": 0.91, "colour_CIELAB": {"L*": 82, "a*": 3, "b*": 13, "C*": 13}, "sunlight_absorbed_by_an_opaque_piece_percent": 35, "daylight_through_a_10_nm_film_percent": 40, "width_of_hyperbolic_range_eV": 0.0, "absorption_of_a_small_sphere_in_water_um2_per_um3": {"400 to 700 nm": 31, "700 to 1350 nm": 4.5}, "mean_interband_ε2_from_800_to_2500_nm": 38}, "structure": {"cell": {"a": 4.407, "c": 11.274}, "sites": [["Ca", "2g", 0, 0.5, 0.2469], ["Rh", "1a", 0, 0, 0], ["Pd", "1b", 0.5, 0.5, 0], ["Pd", "2g", 0, 0.5, 0.6406], ["Sn", "1c", 0.5, 0.5, 0.5], ["Sn", "1d", 0, 0, 0.5], ["Sn", "2g", 0, 0.5, 0.8723]], "relaxed_in": "r²SCAN", "starting_structure": "a calculated one from the Alexandria database"}, "ground_state": {"method": "r²SCAN", "program": "dft", "energy_above_hull_meV_per_atom": 33, "magnetic_order": "none"}, "notes_on_the_results": {"notes": ["The free electrons' plasma energy is 4.45 eV (5.2 across c and 2.5 along c). The plasmon is given for light polarised across c, where the crystal conducts best. That polarisation's ε₁ first rises through zero at 3.44 eV, but with an ε₂ of 5.8 that is too damped to count as a plasmon. The lowest zero that is sharp, or has little loss, is the plasmon at 12.49 eV.", "Up to 8 eV, the mean ε₂ of the transitions between bands has a local peak of 7.5 at 3.7 eV. For light polarised across c, the ε₂ of the transitions between bands is already over 1 at 0.3 eV, the lowest energy that is looked at, so no onset is given. A clear window, in which it stays under 1 just above the plasmon, is looked for only where the plasmon lies under 5 eV.", "Between 0.5 and 5 eV, a small sphere of it in water absorbs with its most prominent peak at 2.89 eV, where its cross-section for each volume is 48 μm² per μm³ and ε is −2.7 + 6.0i for the polarisation that absorbs most. By 5 eV that cross-section has risen further, to 66. The sphere's plasmon needs ε₁ near −3.5 and a small ε₂.", "From 3.85 eV to 5.18 eV, ε₁ is negative for one polarisation and positive for another, and that is the widest of several such stretches. But to count as hyperbolic it has to be larger in size than ε₂ in both, and no such range is 0.05 eV wide. Within that stretch it comes nearest at 4.75 eV, where ε is 0.76 + 6.2i across c and −0.99 + 8.1i along c."]}, "run_times": {"this_property": ["r²SCAN single point with independent-particle optics (10 atoms, 294 k-points, 147-point k-mesh for the optics, 170 bands, k·p interpolation between the k-points): 1.8 min on 4 vCPUs (AMD EPYC)."]}}